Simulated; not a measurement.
{"formula": "MgPd3Ga", "space_group": "Cmcm", "property": "optical response and colour of a metal", "method": {"name": "r²SCAN", "program": "dft", "known_error": "In our tests on 21 metals, its reflectance near 633 nm missed the measured one by 4 percentage points in the median, but by 19 to 28 in copper, TiN and AuAl₂, and in an earlier test by 38 in VN."}, "notes": ["The spectrum is that of independent particles, without local fields or spin–orbit coupling. The free electrons' damping isn't calculated, but taken as 0.1 eV. The transitions between bands are smeared by 0.1 eV, and their lifetimes, which would smooth peaks and dips, are left out.", "A reflectance is a flat surface's at normal incidence, and the colour is that of its mirror reflection in daylight. They and ε are means over polarisations. The film is free-standing and has that mean ε, and the sunlight is AM1.5G. The sphere is far smaller than the wavelength, and a value for a range is a mean over photon energy.", "The lowest plasmon is taken as the first energy at which ε₁ rises through zero with an ε₂ under 2, or under 5 if that zero is sharp."], "values": {"unscreened_plasma_energy_of_free_electrons_eV": 5.97, "least_unscreened_plasma_energy_over_polarisations_eV": 5.62, "polarisation_of_plasmon_and_onset": "along c", "lowest_plasmon_eV": null, "interband_onset_eV": null, "reflectance_percent": {"450 nm": 46, "550 nm": 52, "633 nm": 65, "650 nm": 67}, "permittivity_at_633_nm": {"ε1": -8.1, "ε2": 8.5}, "interband_ε2": {"0.5 eV": 63, "0.75 eV": 29, "1 eV": 19, "1.25 eV": 15, "1.5 eV": 11, "2 eV": 7.8, "3 eV": 7.7, "5 eV": 6.0}, "plasmonic_quality_−ε1/ε2_at_633_nm": 0.96, "colour_CIELAB": {"L*": 79, "a*": 6, "b*": 9, "C*": 10}, "sunlight_absorbed_by_an_opaque_piece_percent": 31, "daylight_through_a_10_nm_film_percent": 43, "width_of_hyperbolic_range_eV": 0.0, "absorption_of_a_small_sphere_in_water_um2_per_um3": {"400 to 700 nm": 29, "700 to 1350 nm": 4.3}, "mean_interband_ε2_from_800_to_2500_nm": 23}, "structure": {"cell": {"a": 4.318, "b": 15.887, "c": 4.323}, "sites": [["Mg", "4c", 0, 0.1499, 0.25], ["Pd", "4c", 0, 0.5576, 0.25], ["Pd", "4c", 0, 0.7503, 0.25], ["Pd", "4c", 0, 0.9416, 0.25], ["Ga", "4c", 0, 0.3537, 0.25]], "relaxed_in": "r²SCAN", "starting_structure": "a calculated one from the Alexandria database"}, "ground_state": {"method": "r²SCAN", "program": "dft", "energy_above_hull_meV_per_atom": 54, "magnetic_order": "none"}, "notes_on_the_results": {"notes": ["The free electrons' plasma energy is 5.97 eV (5.8 along a, 5.6 along b and 6.5 along c). The plasmon is given for light polarised along c, where the crystal conducts best. That polarisation's ε₁ first rises through zero at 3.85 eV, but with an ε₂ of 6.1 that is too damped to count as a plasmon. That polarisation has no plasmon up to 24 eV.", "For light polarised along c, the ε₂ of the transitions between bands is already over 1 at 0.3 eV, the lowest energy that is looked at, so no onset is given.", "At 633 nm, depending on the polarisation, it reflects 66% along a, 64% along b and 65% along c, a contrast of 2 points.", "The absorption of a small sphere of it in water has no strong, clear peak between 0.5 and 5 eV, but rises to 70 μm² per μm³ by 5 eV. The sphere's plasmon needs ε₁ near −3.5 and a small ε₂.", "From 5.86 eV to 6.78 eV, ε₁ is negative for one polarisation and positive for another, and that is the widest of several such stretches. But to count as hyperbolic it has to be larger in size than ε₂ in both, and no such range is 0.05 eV wide. Within that stretch it comes nearest at 6.60 eV, where ε is 0.18 + 3.8i along a, −0.26 + 3.6i along b and 0.26 + 3.7i along c."]}, "run_times": {"this_property": ["r²SCAN single point with independent-particle optics (10 atoms, 400 k-points, 100-point k-mesh for the optics, 156 bands, k·p interpolation between the k-points): 2.4 min on 4 vCPUs (AMD EPYC)."]}}